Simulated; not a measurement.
{"formula": "C11H21NO4", "space_group": "P2_1", "property": "effective masses", "method": {"name": "r²SCAN+rVV10 without spin–orbit coupling or phonons, as the bare bands' conductivity masses, averaged over each edge's carriers at 300 K", "program": "The DFT code and BoltzTraP2 26.3.1"}, "notes": ["A carrier's mass is the harmonic mean over directions.", "The distance to the next band is the least at one k-point, among the states within 0.1 eV of the edge.", "A density-of-states mass gives the effective density of states at 300 K, and can lie under the conductivity mass where a band isn't parabolic.", "Values are capped at 50 mₑ. A heavier mass is only rough, and the interpolation's noise can make it far too light.", "Coordinates of k are in the reciprocal axes of the conventional cell.", "The remaining notes are on the crystal's structure and ground state.", "In a crystal of molecules, the gap in r²SCAN+rVV10 was typically 35 to 45% narrower than by G₀W₀ in our tests."], "caution": "Some of these results are doubtful; see the notes after them.", "values": {"electron_mass_mₑ": 1.7, "electron_masses_by_direction_mₑ": {"at 15° from the normal to the bc plane": 1.2, "along b": 2.1, "at 15° from c": 2.2}, "electron_density_of_states_mass_mₑ": 1.6, "effective_density_of_conduction_states_at_300_K_per_cm3": 5e+19, "conduction_bottom_at": "Γ", "distance_to_the_next_conduction_band_eV": 0.06, "hole_mass_mₑ": 21, "hole_masses_by_direction_mₑ": {"along a": 12, "along b": 18, "normal to the ab plane": "over 50"}, "hole_density_of_states_mass_mₑ": 18, "effective_density_of_valence_states_at_300_K_per_cm3": 2e+21, "valence_top_at": "near k = (0.41, 0, −0.59)", "distance_to_the_next_valence_band_eV": 0.0}, "structure": {"cell": {"a": 5.638, "b": 11.832, "c": 8.924, "beta": 106.82}, "sites": [["C", "2a", 0.0144, 0, 0.106], ["C", "2a", 0.0446, 0.6819, 0.0431], ["C", "2a", 0.0519, 0.0618, 0.9656], ["C", "2a", 0.1148, 0.5155, 0.3154], ["C", "2a", 0.3151, 0.3452, 0.672], ["C", "2a", 0.3221, 0.0574, 0.9686], ["C", "2a", 0.3254, 0.4537, 0.5822], ["C", "2a", 0.3626, 0.2335, 0.4445], ["C", "2a", 0.3633, 0.3416, 0.3523], ["C", "2a", 0.3775, 0.873, 0.6563], ["C", "2a", 0.4594, 0.2519, 0.6199], ["H", "2a", 0.0182, 0.7255, 0.1443], ["H", "2a", 0.0581, 0.2269, 0.0624], ["H", "2a", 0.092, 0.915, 0.114], ["H", "2a", 0.0797, 0.1519, 0.4894], ["H", "2a", 0.103, 0.0471, 0.2126], ["H", "2a", 0.1225, 0.3192, 0.653], ["H", "2a", 0.1827, 0.4936, 0.9048], ["H", "2a", 0.1519, 0.7638, 0.7076], ["H", "2a", 0.24, 0.6837, 0.0476], ["H", "2a", 0.2077, 0.519, 0.609], ["H", "2a", 0.2521, 0.3262, 0.2324], ["H", "2a", 0.2406, 0.8698, 0.5404], ["H", "2a", 0.3538, 0.1053, 0.8721], ["H", "2a", 0.3798, 0.9699, 0.9616], ["H", "2a", 0.3929, 0.3614, 0.7972], ["H", "2a", 0.344, 0.7739, 0.3506], ["H", "2a", 0.3843, 0.9604, 0.6979], ["H", "2a", 0.4342, 0.0952, 0.078], ["H", "2a", 0.4493, 0.1724, 0.6802], ["H", "2a", 0.482, 0.1733, 0.407], ["H", "2a", 0.5166, 0.4856, 0.6169], ["O", "2a", 0.0201, 0.5985, 0.359], ["O", "2a", 0.1022, 0.4943, 0.1664], ["O", "2a", 0.1141, 0.1908, 0.4009], ["O", "2a", 0.3102, 0.7993, 0.7618], ["N", "2a", 0.2457, 0.4345, 0.4129]], "relaxed_in": "r²SCAN+rVV10", "starting_structure": "a measured one from the Crystallography Open Database"}, "ground_state": {"method": "r²SCAN+rVV10", "program": "dft", "energy_above_hull_meV_per_atom": 119, "magnetic_order": "none"}, "notes_on_the_results": {"notes": ["Holes, whose edge lies at a point near k = (0.41, 0, −0.59): 12.5 mₑ along a, 18.5 along b and 160 normal to the ab plane, with a harmonic mean of 21.4. Their density-of-states mass, with all bands and valleys, is 18.3 mₑ. At the edge's own wavevector, the next band lies 0.03 eV lower. Among the states within 0.1 eV of the edge, that vertical distance falls to zero.", "HSE06 puts the valence top at Γ, so the holes' masses may differ from these.", "The remaining notes are on the crystal's structure and ground state.", "Its volume ends 6% smaller than in the measured structure from which it began. The calculation leaves out thermal and zero-point expansion."], "on_the_method": {"known_error": "We have no test on crystals of molecules or on bands as narrow as its holes', whose masses depend strongly on the functional, and whose real carriers often hop as small polarons."}}, "run_times": {"this_property": ["r²SCAN+rVV10 single point with band energies, 6 runs (74 atoms, 24 k-points): from 20 s (bands at 1 k-point) to 2.4 min (bands at 320 k-points) on 16 vCPUs, summing to 8.5 min.", "BoltzTraP2, band interpolation and Boltzmann transport (74 atoms, 6 bands, 432 irreducible k-points): 3 s on 4 vCPUs (AMD EPYC).", "Together these used 2.3 vCPU-hours."]}}